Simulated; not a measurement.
{"formula": "Sr3NiTc2O9", "space_group": "P-3m1", "property": "plasma frequency and Fermi velocity", "method": {"name": "r²SCAN+U (U = 2.4 eV on Ni)", "program": "The DFT code and BoltzTraP2 26.3.1", "known_error": "In our tests on 28 metals, its plasma frequencies missed the measured ones by 13% in the median and were mostly too high, most of all in the magnets Fe and FeSn, at 1.7 and 2.6 times the measured."}, "notes": ["BoltzTraP2 interpolated the bands from 426 irreducible k-points. The sums over the Fermi surface are at 300 K, without spin–orbit coupling, averaged over magnetic domains. The plasma frequency is Drude's, unscreened. All electrons are taken to have one mean free path λ, which isn't calculated. Correlations that make electrons heavier are left out.", "These figures depend on the U, and this method can leave a real Mott insulator metallic.", "These are the figures of the magnetic order that is given, and can change much with that order.", "The remaining notes are on the crystal's structure and ground state.", "r²SCAN+U can choose the wrong magnetic order, or give one to a crystal that really has none."], "caution": "Some of these results are doubtful; see the notes after them.", "values": {"plasma_frequency_eV": 0.44, "rms_fermi_velocity_1e5_m_per_s": 0.74, "resistivity_times_mean_free_path_1e-16_ohm_m2": 219, "lowest_plasma_frequency_eV": 0.33, "highest_plasma_frequency_eV": 0.48, "resistivity_times_mean_free_path_along_best_axis_1e-16_ohm_m2": 194, "resistivity_times_mean_free_path_along_worst_axis_1e-16_ohm_m2": 291}, "structure": {"cell": {"a": 5.562, "c": 6.836}, "sites": [["Sr", "1a", 0, 0, 0], ["Sr", "2d", "1/3", "2/3", 0.3453], ["Ni", "1b", 0, 0, 0.5], ["Tc", "2d", "1/3", "2/3", 0.8315], ["O", "3e", 0.5, 0, 0], ["O", "6i", 0.1706, 0.8294, 0.6735]], "relaxed_in": "r²SCAN+U (U = 2.4 eV on Ni)", "starting_structure": "a calculated one from the Alexandria database"}, "ground_state": {"method": "r²SCAN+U", "program": "dft", "energy_above_hull_meV_per_atom": 0, "magnetic_order": "antiferromagnetic", "kind_of_order_is_decided_in_this_method": false}, "notes_on_the_results": {"notes": ["The plasma frequency is 0.48 eV in the ab plane and 0.33 along c, with a root mean square of 0.44. On their own k-mesh, these sums have 0.16 states per eV and atom at the Fermi level.", "The resistivity times λ is 194 × 10⁻¹⁶ Ω m² in the ab plane and 291 along c, with a harmonic mean of 219.", "In this method it has few carriers, whose number rests on a slight overlap of the bands, so these figures are only rough.", "The remaining notes are on the crystal's structure and ground state.", "The magnetic order is undecided, since the states that were compared may fill their orbitals differently.", "In its magnetic order, a distortion strains the crystal by up to 1.8% and shifts atoms by up to 0.03 Å, which is averaged out in the structure that is given.", "The crystal comes out as a metal with its U, which suits insulators: a U favours moments, and an order of charges or orbitals that would open a gap can be missed."]}, "run_times": {"this_property": ["r²SCAN+U single point with band energies, 5 runs (30 atoms, 400 k-points, spin-polarised): from 2.2 min (bands at 63 k-points) to 6.1 min (bands at 320 k-points) on 16 vCPUs (Intel Xeon), summing to 18 min.", "BoltzTraP2, band interpolation and Boltzmann transport, 3 runs (30 atoms): from 2 s (10 bands, 63 irreducible k-points) to 3 s (12 bands, 426 irreducible k-points) on 4 vCPUs (AMD EPYC), summing to 8 s.", "Together these used 4.8 vCPU-hours."]}}